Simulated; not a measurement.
{"formula": "GdFe2", "space_group": "Fd-3m", "property": "relaxed structure and ground state", "method": {"name": "PBE", "program": "dft", "in_general": "The crystal is relaxed with density functional theory in a plane-wave PAW code, using PBE, a GGA functional, with spin. DFT starts from a learned potential's guess (PET-MAD or PET-OMat) where that lies near the starting structure, and from the starting structure too where the guess goes far. A few collinear magnetic orders are tried wherever a moment survives, and the relaxation keeps the starting symmetry unless such an order lowers it. All this is at 0 K, for perfectly ordered crystals, without zero-point energy, spin–orbit coupling, a Hubbard U or long-range dispersion forces."}, "values": {"volume_Å3_per_atom": 16.15, "density_g_per_cm3": 9.22, "formation_energy_eV_per_atom": -0.071, "band_gap_eV": 0.0, "magnetic_order": "ferrimagnetic", "net_spin_moment_μB_per_formula_unit": 3.67, "largest_atomic_spin_moment_μB": 7.3}, "structure": {"origin_choice": 2, "cell": {"a": 7.291}, "sites": [["Gd", "8a", 0.125, 0.125, 0.125], ["Fe", "16d", 0.5, 0.5, 0.5]], "relaxed_in": "PBE", "starting_structure": "a calculated one from the Materials Project", "before_relaxation": {"space_group": "Fd-3m", "origin_choice": 2, "cell": {"a": 7.38}, "sites": [["Gd", "8a", 0.125, 0.125, 0.125], ["Fe", "16d", 0.5, 0.5, 0.5]]}}, "notes_on_the_results": {"notes": ["Relaxed GdFe₂: space group Fd-3m, 6 atoms in the primitive cell, 16.15 Å³ per atom, 9.22 g/cm³", "Neighbours: Gd has 12 Fe at 3.02 Å and 4 Gd at 3.16 Å. Fe has 6 Fe at 2.58 Å and 6 Gd at 3.02 Å [icosahedron].", "Formation energy: −0.071 eV per atom, from hcp Gd (space group P6_3/mmc, antiferromagnetic in PBE, unlike the real metal) and ferromagnetic bcc Fe (space group Im-3m).", "Magnetism: ferrimagnetic, with a net moment of 3.67 μB per formula unit (μ₀M = 0.882 T). Spins are parallel out to 2.58 Å, and opposed in all of the Fe–Gd pairs at 3.02 Å and in none of the Gd–Gd pairs at 3.16 Å. The moments within atomic spheres, whose radii are about 0.4 of each atom's shortest bond and so grow with it, are Gd 7.30, Fe −2.08 μB.", "This is the lowest state found from 18 collinear starts. On the structure relaxed from parallel spins, rougher runs with fewer k-points give the states these energies in meV per Gd or Fe atom, by the share of pairs that are opposed: this order (none of Fe–Fe at 2.58 Å, none of Gd–Gd at 3.16 Å and all of Fe–Gd at 3.02 Å), −92; none of Fe–Fe at 2.58 Å, all of Gd–Gd at 3.16 Å and half of Fe–Gd at 3.02 Å, −42; 1/4 of Fe–Fe at 2.58 Å, 3/4 of Gd–Gd at 3.16 Å and 5/8 of Fe–Gd at 3.02 Å, −8.8; parallel, 0. With the full k-points, and relaxed only where that promised a gain, this state lies 93 meV per Gd or Fe atom below parallel spins. Relaxing this order promised next to no gain, so its structure is the one to which the parallel start relaxed. The list leaves out further states, from +16.0 up.", "Band gap (PBE): none, so it is a metal. The density of states at the Fermi level, averaged over about 0.1 eV, is 1.37 per eV per atom. Its spin polarisation is 20%, in favour of the majority spin."]}, "run_times": {"this_calculation": ["PBE single point, 20 runs (spin-polarised): from 4 s (6 atoms, 5×5×5 k-mesh) to 31 s (12 atoms, 216 k-points, light settings) on 4 vCPUs (AMD EPYC), summing to 3.5 min.", "PBE single point, 2 runs (12 atoms, spin-polarised): 10 s (216 k-points, light settings) and 42 s (480 k-points) on 16 vCPUs.", "PBE relaxation, 2 runs (6 atoms, spin-polarised): 6 s (7×7×7 k-mesh, 4 steps) and 17 s (432 k-points, 6 steps) on 4 vCPUs (AMD EPYC).", "PBE relaxation (12 atoms, 245 k-points, spin-polarised, 8 steps): 36 s on 16 vCPUs (Intel Xeon).", "PBE single point, 3 runs (6 atoms, 7×7×7 k-mesh, spin-polarised, light settings): 25 to 86 s each on 4 vCPUs (AMD EPYC), summing to 3.0 min.", "PBE single point (12 atoms, 216 k-points, spin-polarised, light settings): 3.8 min on 16 vCPUs (Intel Xeon).", "PBE single point with band energies (6 atoms, 1,024 k-points, bands at 96 k-points, spin-polarised): 10 s on 4 vCPUs (AMD EPYC).", "Together these used 1.9 vCPU-hours."]}}